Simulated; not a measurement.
{"material": "amorphous SiO₂/largely crystalline HfO₂ with an oxide layer of 75% B and 25% Lu", "family": "dipole layers between amorphous silica and largely crystalline hafnia", "design": {"dopant": "Lu", "codopant": "B", "share": 75}, "added_cations_1e14_per_cm2": {"B": 5.44, "Lu": 1.81}, "method": "Learned potentials made this structure. NEP89 quenched the two films, and PET-MAD relaxed them, and then, with every mass set to 25 u, melted the middle of the stack at 5000 K, held it at 3200 K for 4.5 ps, cooled it to 1400 K in 9 ps and then to 100 K, and relaxed it. r²SCAN at 500 eV (PAW, Γ point, dipole correction) then relaxed it for up to 12 steps, towards 0.12 eV/Å. Atoms tagged 0 stayed where the potentials put them, and those tagged 2 moved as one body. The undoped stacks' and crystalline oxides' values were calculated beforehand in the DFT code, with the same PAW files. A threshold shift is the vacuum step of a blank, which is the same stack with a layer of HfO₂, less this stack's.", "check_against_measurements": "This method missed its check: for six elements, differences between mean shifts were 0.32 V off, where 0.25 was allowed and predicting no change gives 0.44. That supports a large change's direction, and not its size. The other quantities are unchecked. No measured shift was compared for B. No measured shift was compared for Lu.", "limits": "There is no silicon channel, gate metal or fixed charge, and the layer was put at the interface by hand. The potentials have no explicit long-range electrostatics. PET-MAD's energies favour large dipoles more than r²SCAN's do, so it probably exaggerates differences between layers. The slab's free faces can set its gap. The melt's height is fixed by an assumed volume for each oxide, which the added thickness mostly repeats.", "note": "This is one small glass. Its step scatters from glass to glass by 0.6 to 1.2 V, depending on the layer, so only the mean of many is a prediction. A state's shares are as the DFT code divides it among the atoms, and another division would give other shares.", "zero_of_the_shifts": "The blank only adds HfO₂ to HfO₂, which should shift nothing, yet its vacuum step lies 0.26 ± 0.05 V from that of the stack with no layer, for an unknown cause. So the zero of these shifts is unsure by about that much, and those from the blank were mostly more negative than the measured ones. This layer's mean shift is negative from the blank and positive from the stack with no layer, so the calculation doesn't show which way it moves a threshold.", "threshold_shift_of_all_cells_V": {"mean": -0.133, "standard_error": 0.079, "cells": 128, "mean_from_the_stack_with_no_layer": 0.132}, "r2SCAN": {"vacuum_step_hafnia_less_silica_eV": -1.925, "slab_gap_eV": 4.216, "highest_filled_state_shares": {"O": 0.91, "Si": 0.0, "Hf": 0.04, "B": 0.03, "Lu": 0.03}, "lowest_empty_state_shares": {"O": 0.38, "Si": 0.0, "Hf": 0.61, "B": 0.0, "Lu": 0.0}, "threshold_shift_V": 0.001, "largest_force_left_eV_per_angstrom": 0.159, "dopants": {"B": {"effective_coordination_number": 2.95, "oxygen_bond_angstrom": 1.37, "share_of_its_oxygens_on_Si": 0.17, "share_of_its_oxygens_on_Hf": 0.78}, "Lu": {"effective_coordination_number": 4.96, "oxygen_bond_angstrom": 2.204, "share_of_its_oxygens_on_Si": 0.22, "share_of_its_oxygens_on_Hf": 0.67}}, "Si_O_Si_bridges": 43, "oxygens_on_one_Si": 10, "O_O_bonds": 0}, "structure_from_the_learned_potentials": {"cell_angstrom": [10.5, 10.5, 29.0], "elements": "O O O O O Si O Si O O O O Si O Si O Si O Si O O O O Si O Si Si Si O Si O O O Si O Si Si O Si Si O O Si O O Si O Si O O O O O O O Si Si O O O O Si O O O O O O Si O O Si O O O O Hf O Hf Hf Hf Hf O O O O O O O Hf O O O O O O Hf O Hf Hf O O O O O O Hf O O O O Hf O Hf O O O Hf O Hf O O O O Hf O O O O O Hf Hf Hf O O Hf Hf O O Hf O Hf Hf Hf B O B O B B O O O Lu O B O O O O Lu O O B", "tags": "11101000101010011001111111101001000111111101001000110011101000000100001011211122222121222121112122121111212211212121222222112212221211111211211211111111111111111111", "positions_angstrom": [[4.328, 1.515, 10.769], [2.232, 7.854, 10.11], [6.197, 5.907, 14.054], [7.817, 4.798, 8.14], [1.727, 4.923, 10.774], [1.522, 1.25, 6.389], [5.402, 3.393, 7.883], [4.64, 0.647, 6.52], [6.393, 7.824, 11.988], [2.52, 8.545, 5.569], [4.17, 4.635, 9.925], [1.077, 5.396, 6.869], [4.521, 0.348, 9.647], [9.558, 6.74, 8.101], [8.636, 4.002, 6.983], [9.381, 0.952, 9.29], [9.141, 6.8, 18.876], [3.071, 0.876, 6.275], [10.462, 2.067, 8.742], [0.534, 0.333, 14.253], [1.888, 1.646, 15.718], [8.03, 9.645, 10.751], [2.056, 1.22, 12.189], [9.263, 6.153, 11.776], [10.01, 0.526, 11.884], [0.96, 8.286, 11.037], [0.905, 0.209, 12.67], [1.106, 8.886, 6.286], [9.839, 4.62, 11.945], [4.436, 5.568, 5.888], [0.708, 10.421, 5.826], [0.512, 2.733, 10.118], [4.964, 9.688, 5.886], [10.241, 6.297, 6.681], [1.336, 2.779, 5.783], [6.603, 9.352, 11.457], [3.262, 4.852, 11.27], [5.505, 9.762, 10.353], [3.537, 1.9, 12.174], [9.447, 10.371, 10.497], [3.652, 6.075, 12.189], [9.911, 4.91, 9.506], [2.011, 4.146, 6.416], [0.002, 9.212, 10.116], [1.316, 8.785, 7.913], [4.153, 4.334, 8.367], [3.402, 3.502, 12.167], [5.995, 3.208, 6.358], [0.04, 7.7, 5.903], [4.352, 5.691, 7.508], [0.08, 7.052, 11.555], [7.063, 8.443, 14.389], [7.597, 3.036, 6.252], [9.241, 5.176, 6.014], [3.051, 10.201, 9.46], [0.294, 4.25, 10.64], [6.958, 7.145, 13.373], [9.753, 3.099, 7.724], [8.17, 6.382, 10.513], [5.626, 4.54, 5.493], [3.855, 8.33, 7.808], [4.02, 8.399, 6.178], [4.667, 7.1, 5.442], [5.421, 1.825, 5.754], [1.115, 1.322, 7.934], [1.377, 9.182, 12.337], [2.792, 3.655, 7.769], [5.012, 0.698, 8.104], [2.661, 8.774, 8.83], [3.067, 4.83, 5.374], [4.216, 1.53, 13.588], [8.626, 5.834, 9.069], [2.21, 0.288, 19.874], [3.813, 6.486, 18.645], [2.257, 2.121, 23.625], [4.354, 4.289, 15.282], [0.285, 5.727, 16.007], [2.374, 8.33, 19.348], [7.507, 8.519, 23.198], [2.256, 5.933, 22.103], [0.507, 8.52, 23.201], [0.507, 3.268, 23.2], [7.507, 7.046, 21.81], [1.278, 7.551, 16.35], [0.506, 9.77, 21.616], [5.863, 0.521, 19.846], [0.507, 1.797, 21.81], [5.758, 7.374, 23.624], [0.507, 4.52, 21.618], [3.939, 4.439, 19.454], [9.255, 9.813, 23.572], [5.84, 5.747, 19.9], [7.41, 3.482, 17.581], [7.732, 6.261, 18.234], [9.256, 2.121, 23.624], [9.379, 3.349, 19.143], [4.008, 8.519, 23.201], [7.506, 1.796, 21.81], [3.902, 1.413, 15.539], [5.756, 5.932, 22.102], [5.688, 3.256, 19.474], [4.464, 8.758, 17.519], [3.744, 3.882, 17.536], [9.375, 0.266, 19.957], [2.256, 7.372, 23.626], [7.307, 8.792, 17.621], [5.756, 0.683, 22.1], [9.257, 7.372, 23.626], [5.733, 2.257, 16.068], [0.245, 9.502, 17.493], [4.005, 4.518, 21.619], [0.562, 9.69, 19.526], [7.506, 9.77, 21.614], [9.384, 2.997, 17.104], [4.005, 9.769, 21.617], [9.567, 8.186, 15.971], [2.254, 9.814, 23.574], [2.256, 0.684, 22.101], [0.507, 7.047, 21.811], [9.257, 0.684, 22.099], [5.756, 2.123, 23.625], [5.756, 4.564, 23.576], [5.523, 5.404, 16.982], [9.196, 5.681, 20.082], [7.506, 3.268, 23.201], [4.007, 1.796, 21.811], [1.627, 5.383, 14.769], [4.006, 7.045, 21.814], [7.504, 4.52, 21.617], [2.254, 4.563, 23.577], [7.405, 4.465, 19.442], [9.257, 5.933, 22.102], [7.528, 9.767, 19.471], [7.544, 0.131, 14.974], [4.237, 0.899, 17.86], [8.569, 9.909, 16.456], [4.062, 9.918, 19.254], [9.256, 4.562, 23.574], [0.592, 4.052, 17.279], [6.015, 1.846, 18.022], [5.757, 9.814, 23.574], [0.588, 4.464, 19.37], [5.774, 7.234, 18.19], [4.007, 3.268, 23.202], [4.439, 4.559, 16.613], [4.168, 7.606, 15.476], [0.708, 1.113, 15.378], [10.45, 6.272, 18.114], [2.72, 7.024, 19.265], [7.028, 9.788, 14.04], [7.775, 0.761, 17.906], [5.757, 8.523, 19.702], [10.009, 1.268, 16.165], [6.696, 4.342, 15.493], [8.993, 4.461, 15.734], [4.164, 8.768, 16.115], [2.228, 3.461, 19.671], [2.061, 5.995, 19.954], [6.585, 10.243, 12.834], [8.492, 6.621, 13.103], [3.593, 6.022, 14.244], [9.221, 8.284, 19.483], [4.008, 9.983, 15.524], [0.295, 8.406, 16.594]]}, "structure_after_r2SCAN": {"cell_angstrom": [10.5, 10.5, 29.0], "elements": "O O O O O Si O Si O O O O Si O Si O Si O Si O O O O Si O Si Si Si O Si O O O Si O Si Si O Si Si O O Si O O Si O Si O O O O O O O Si Si O O O O Si O O O O O O Si O O Si O O O O Hf O Hf Hf Hf Hf O O O O O O O Hf O O O O O O Hf O Hf Hf O O O O O O Hf O O O O Hf O Hf O O O Hf O Hf O O O O Hf O O O O O Hf Hf Hf O O Hf Hf O O Hf O Hf Hf Hf B O B O B B O O O Lu O B O O O O Lu O O B", "tags": "11101000101010011001111111101001000111111101001000110011101000000100001011211122222121222121112122121111212211212121222222112212221211111211211211111111111111111111", "positions_angstrom": [[4.286, 1.556, 10.712], [2.267, 7.851, 10.112], [6.28, 6.216, 14.077], [7.817, 4.798, 8.14], [1.723, 4.975, 10.737], [1.522, 1.25, 6.389], [5.402, 3.393, 7.883], [4.64, 0.647, 6.52], [6.43, 7.956, 11.991], [2.52, 8.545, 5.569], [4.179, 4.634, 9.922], [1.077, 5.396, 6.869], [4.48, 0.374, 9.617], [9.558, 6.74, 8.101], [8.636, 4.002, 6.983], [9.38, 0.96, 9.276], [9.142, 7.025, 18.559], [3.071, 0.876, 6.275], [10.462, 2.067, 8.742], [0.536, 0.304, 14.234], [1.907, 1.78, 15.526], [8.042, 9.63, 10.624], [2.044, 1.217, 12.178], [9.292, 6.171, 11.746], [9.997, 0.485, 11.867], [0.987, 8.288, 11.015], [0.903, 0.194, 12.648], [1.106, 8.886, 6.286], [9.848, 4.636, 11.95], [4.436, 5.568, 5.888], [0.708, 10.421, 5.826], [0.513, 2.741, 10.12], [4.964, 9.688, 5.886], [10.241, 6.297, 6.681], [1.336, 2.779, 5.783], [6.618, 9.442, 11.35], [3.254, 4.88, 11.245], [5.47, 9.78, 10.294], [3.508, 1.937, 12.115], [9.465, 10.36, 10.453], [3.719, 6.114, 12.12], [9.905, 4.912, 9.512], [2.011, 4.146, 6.416], [0.038, 9.218, 10.093], [1.316, 8.785, 7.913], [4.153, 4.334, 8.367], [3.321, 3.527, 12.124], [5.995, 3.208, 6.358], [0.04, 7.7, 5.903], [4.352, 5.691, 7.508], [0.112, 7.05, 11.511], [7.372, 8.762, 14.249], [7.597, 3.036, 6.252], [9.241, 5.176, 6.014], [3.016, 10.215, 9.443], [0.304, 4.26, 10.637], [7.105, 7.373, 13.355], [9.753, 3.099, 7.724], [8.17, 6.385, 10.514], [5.626, 4.54, 5.493], [3.855, 8.33, 7.808], [4.02, 8.399, 6.178], [4.667, 7.1, 5.442], [5.421, 1.825, 5.754], [1.115, 1.322, 7.934], [1.392, 9.168, 12.33], [2.792, 3.655, 7.769], [5.012, 0.698, 8.104], [2.661, 8.774, 8.83], [3.067, 4.83, 5.374], [4.263, 1.601, 13.488], [8.626, 5.834, 9.069], [2.205, 0.57, 19.586], [3.79, 6.735, 18.307], [2.278, 2.379, 23.326], [4.398, 4.552, 15.047], [0.322, 6.033, 15.749], [2.376, 8.588, 19.11], [7.527, 8.777, 22.899], [2.276, 6.19, 21.804], [0.527, 8.778, 22.901], [0.527, 3.526, 22.901], [7.527, 7.304, 21.511], [1.48, 7.828, 16.161], [0.526, 10.028, 21.316], [5.872, 0.745, 19.581], [0.528, 2.055, 21.511], [5.778, 7.632, 23.325], [0.528, 4.778, 21.318], [3.996, 4.686, 19.142], [9.275, 10.071, 23.272], [5.835, 5.964, 19.624], [7.502, 3.618, 17.314], [7.746, 6.463, 17.91], [9.276, 2.379, 23.325], [9.45, 3.607, 18.868], [4.028, 8.776, 22.902], [7.526, 2.054, 21.511], [3.9, 1.532, 15.426], [5.776, 6.19, 21.803], [5.724, 3.472, 19.182], [4.39, 9.098, 17.391], [3.695, 4.007, 17.26], [9.392, 0.514, 19.664], [2.276, 7.63, 23.327], [7.271, 8.905, 17.211], [5.776, 0.941, 21.8], [9.277, 7.63, 23.326], [5.73, 2.471, 15.835], [0.225, 9.725, 17.182], [4.025, 4.776, 21.32], [0.548, 9.977, 19.23], [7.526, 10.027, 21.315], [9.505, 3.266, 16.839], [4.025, 10.026, 21.318], [9.712, 8.211, 15.733], [2.274, 10.072, 23.275], [2.276, 0.941, 21.802], [0.527, 7.305, 21.512], [9.277, 0.942, 21.8], [5.777, 2.381, 23.326], [5.776, 4.822, 23.277], [5.566, 5.43, 16.887], [9.193, 5.941, 19.785], [7.527, 3.526, 22.901], [4.027, 2.054, 21.512], [1.696, 5.711, 14.536], [4.026, 7.303, 21.515], [7.524, 4.777, 21.318], [2.274, 4.821, 23.278], [7.402, 4.717, 19.138], [9.277, 6.191, 21.802], [7.496, 9.902, 19.164], [7.682, 0.492, 14.71], [4.274, 1.136, 17.58], [8.587, 9.955, 16.136], [4.053, 10.192, 19.054], [9.276, 4.82, 23.274], [0.678, 4.339, 17.004], [6.092, 2.033, 17.768], [5.777, 10.072, 23.274], [0.646, 4.721, 19.097], [5.718, 7.453, 17.718], [4.027, 3.526, 22.902], [4.459, 4.677, 16.394], [4.669, 7.756, 15.623], [0.717, 1.226, 15.253], [10.497, 6.546, 17.855], [2.725, 7.288, 18.97], [7.182, 10.103, 13.826], [7.743, 0.806, 17.602], [5.818, 8.706, 19.352], [10.044, 1.5, 15.985], [6.761, 4.471, 15.303], [9.055, 4.713, 15.491], [4.272, 8.998, 16.013], [2.275, 3.724, 19.421], [2.088, 6.259, 19.675], [6.626, 10.443, 12.642], [8.578, 6.73, 13.072], [3.691, 6.342, 14.153], [9.19, 8.524, 19.144], [3.976, 10.06, 15.253], [0.42, 8.599, 16.349]]}, "run_times": ["melt and quench of 2 cells with the learned potential PET-MAD, 64 runs (164 atoms): 1,990 to 3,538 s each on 4 vCPUs (AMD EPYC, Intel Xeon).", "r²SCAN relaxation, 128 runs (164 atoms): 103 to 1,039 s each on 16 vCPUs (AMD EPYC, Intel Xeon).", "HSE06 single point, 4 runs (164 atoms): 439 to 869 s each on 16 vCPUs (AMD EPYC, Intel Xeon)."]}